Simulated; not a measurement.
{"formula": "Ca2MgIn3", "space_group": "Fmmm", "property": "electric field gradients and quadrupole couplings", "method": {"name": "r²SCAN", "program": "dft", "known_error": "In our tests on 74 crystals, 83 quadrupole couplings of various elements lay typically 10% from the measured ones, and within 25% four times in five, though small ones can be far off."}, "notes": ["The gradients are for atoms at rest. Vzz is the tensor's principal value of largest size. A coupling is the size of eQVzz/h, for the isotope's tabulated quadrupole moment Q (Stone, IAEA, INDC(NDS)-0833, 2021). A site's number counts its element's sites in the structure's order.", "Spin–orbit coupling is left out, which can move the gradients at and beside In. In our tests it moved some heavy elements' by next to nothing, and Bi's in Bi₂Se₃ by over half."], "caution": "Some of these results are doubtful; see the notes after them.", "values": {"sites": {"Ca1": {"Vzz_1e21_V_per_m2": -0.19, "asymmetry": 0.46, "isotope": "43Ca", "quadrupole_coupling_size_MHz": 0.183, "highest_NQR_line_MHz": 0.038}, "Ca2": {"Vzz_1e21_V_per_m2": -0.04}, "Mg": {"Vzz_1e21_V_per_m2": 2.12, "asymmetry": 0.01, "isotope": "25Mg", "quadrupole_coupling_size_MHz": 10.2, "highest_NQR_line_MHz": 3.07}, "In1": {"Vzz_1e21_V_per_m2": 8.09, "asymmetry": 0.76, "Vzz_axis": "along a", "isotope": "115In", "quadrupole_coupling_size_MHz": 151, "highest_NQR_line_MHz": 24.0}, "In2": {"Vzz_1e21_V_per_m2": 13.6, "asymmetry": 0.48, "Vzz_axis": "along a", "isotope": "115In", "quadrupole_coupling_size_MHz": 254, "highest_NQR_line_MHz": 41.6}}}, "structure": {"cell": {"a": 7.478, "b": 9.97, "c": 17.287}, "sites": [["Ca", "8f", 0.25, 0.25, 0.25], ["Ca", "8g", 0.249, 0, 0], ["Mg", "8i", 0, 0, 0.3326], ["In", "8i", 0, 0, 0.1681], ["In", "16m", 0, 0.2491, 0.4158]], "relaxed_in": "r²SCAN", "starting_structure": "a calculated one from the Alexandria database"}, "ground_state": {"method": "r²SCAN", "program": "dft", "energy_above_hull_meV_per_atom": 37, "magnetic_order": "none"}, "notes_on_the_results": {"notes": ["By Löwdin's projections, In1's p orbital along the axis of Vzz holds 0.95 electrons, and the two across it 0.90 each on average; In2's p orbital along the axis of Vzz holds 0.71 electrons, and the two across it 0.91 each on average. These counts move charge from anions to cations, so they compare only between sites with like neighbours, and to about 0.03 electron. In our tests an imbalance of under 0.2 electron followed the gradient poorly.", "At Ca1, Ca2 and Mg, a coarser mesh of k-points may change the gradient by up to a quarter, or by 0.04 × 10²¹ V/m² where it is small.", "At Ca2 the asymmetry comes out as 0.06, and 43Ca's coupling and highest NQR line as 0.039 and 0.008 MHz. Only Vzz is given as a value, and it shows only that the gradient is near zero, since in a metal so small a one may be mostly the k-mesh's noise."]}, "run_times": {"this_property": ["r²SCAN single point with electric field gradients, 2 runs (12 atoms): 7 s (297 k-points) and 15 s (600 k-points) on 16 vCPUs (AMD EPYC).", "r²SCAN single point (12 atoms, 297 k-points): 12 s on 16 vCPUs (AMD EPYC).", "Together these used 9.1 vCPU-minutes."]}}